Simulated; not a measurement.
{"formula": "La4Au", "space_group": "I4/mmm", "property": "plasma frequency and Fermi velocity", "method": {"name": "r²SCAN", "program": "The DFT code and BoltzTraP2 26.3.1", "known_error": "In our tests on 28 metals, its plasma frequencies missed the measured ones by 13% in the median and were mostly too high, most of all in the magnets Fe and FeSn, at 1.7 and 2.6 times the measured."}, "notes": ["BoltzTraP2 interpolated the bands from 302 irreducible k-points. The sums over the Fermi surface are at 300 K, without spin–orbit coupling. The plasma frequency is Drude's, unscreened. All electrons are taken to have one mean free path λ, which isn't calculated. Correlations that make electrons heavier are left out.", "These are the figures of the magnetic order that is given, and can change much with that order.", "The remaining notes are on the crystal's structure and ground state.", "r²SCAN can give a metal moments that are too large, or that the real one lacks, and can choose the wrong order."], "structure": {"cell": {"a": 3.812, "c": 23.338}, "sites": [["La", "4e", 0, 0, 0.1945], ["La", "4e", 0, 0, 0.4217], ["Au", "2a", 0, 0, 0]], "relaxed_in": "r²SCAN", "starting_structure": "a calculated one from the Alexandria database"}, "values": {"plasma_frequency_eV": 3.42, "rms_fermi_velocity_1e5_m_per_s": 3.85, "resistivity_times_mean_free_path_1e-16_ohm_m2": 17.7, "lowest_plasma_frequency_eV": 2.37, "highest_plasma_frequency_eV": 3.84, "resistivity_times_mean_free_path_along_best_axis_1e-16_ohm_m2": 14.5, "resistivity_times_mean_free_path_along_worst_axis_1e-16_ohm_m2": 31.8, "spin_polarisation_of_current_percent": -13}, "ground_state": {"method": "r²SCAN", "program": "dft", "energy_above_hull_meV_per_atom": 13, "magnetic_order": "ferromagnetic"}, "notes_on_the_results": {"notes": ["The plasma frequency is 3.84 eV in the ab plane and 2.37 along c, with a root mean square of 3.42.", "The resistivity times λ is 14.5 × 10⁻¹⁶ Ω m² in the ab plane and 31.8 along c, with a harmonic mean of 17.7.", "The mean plasma frequency is 2.26 eV for the majority spin and 2.57 eV for the minority spin, which add in squares. In these sums the two spins have 0.64 and 0.38 states per eV and atom, with root-mean-square velocities of 3.22 and 4.73 × 10⁵ m/s. With one relaxation time, the current's spin polarisation is 13%, in favour of the minority spin."]}, "run_times": {"this_property": ["r²SCAN single point with band energies, 5 runs (5 atoms, 675 k-points, spin-polarised): from 17 s (bands at 65 k-points) to 47 s (bands at 320 k-points) on 16 vCPUs (Intel Xeon), summing to 2.6 min.", "BoltzTraP2, band interpolation and Boltzmann transport, 3 runs (5 atoms): from 6 s (10 bands, 65 irreducible k-points) to 10 s (12 bands, 302 irreducible k-points) on 4 vCPUs (AMD EPYC), summing to 24 s.", "Together these used 43 vCPU-minutes."]}}